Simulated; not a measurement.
{"formula": "BiInRuO6", "space_group": "P-31c", "property": "orbital make-up of the electronic states", "method": {"name": "r²SCAN, with Löwdin's projections of the states", "program": "our DFT code", "known_error": "In our tests on 61 crystals, our DFT code and VASP agreed within 0.05 eV on a centre and 1 point on a share nine times in ten, but another choice of orbitals often changes a share by 10 to 60% of itself, and typically moves a centre by 0.1 eV, or by 0.3 for an early metal's d and 0.7 for a metal's p."}, "notes": ["Our DFT code projects the states on free atoms' orbitals, made orthogonal by Löwdin's method, and our own script averages over energy, so counts and shares are approximate.", "A shell's centre is the mean energy of the middle 80% of its filled states, over all its element's atoms, and its marks are the means around their 10% and 90% points. Its count includes its share of the bonds, so a formally empty shell has one too.", "What a shell has below the lowest energy that is counted, as in the 2s bands of N, O and F, is left out, so its count can be short.", "Energies are from the Fermi level, and states are counted down to −12 eV, or −17 for Bi 6s and In 5s. A shell may have gaps between its marks, so its centre is a mean and needn't be a level. Weight in a distant band can pull a mark far out, and the centre too.", "Densities of states are of both spins, and are converged to about 5%, except beside narrow peaks and in dips. Those at the Fermi level are averaged over about 0.1 eV, so beside a steep edge they take in its tail.", "The rest of the states lies in shells that aren't named, such as most elements' outer s, or in no orbital, as between the atoms. Most metals' empty p shells aren't projected on, so their neighbours' counts and shares take in part of that weight.", "These states are calculated without spin–orbit coupling, which would split Bi 6p and In 5p.", "The remaining notes are on the crystal's structure and ground state.", "Without a U, r²SCAN can turn an insulating oxide or halide with moments into a metal.", "The magnetic orders were compared without spin–orbit coupling, which is strong on Ru, and can change which is lowest.", "r²SCAN can give a metal moments that are too large, or that the real one lacks, and can choose the wrong order."], "structure": {"cell": {"a": 5.369, "c": 9.269}, "sites": [["Bi", "2b", 0, 0, 0], ["In", "2c", "1/3", "2/3", 0.25], ["Ru", "2d", "2/3", "1/3", 0.25], ["O", "12i", 0.0288, 0.3728, 0.6326]], "relaxed_in": "r²SCAN", "starting_structure": "a calculated one from the Alexandria database"}, "values": {"filled_shells": {"Bi 6s": {"electrons_per_atom": 1.6, "centre_eV": -8.77, "lower_mark_eV": -10.0, "upper_mark_eV": -1.3}, "Bi 6p": {"electrons_per_atom": 1.2, "centre_eV": -4.51, "lower_mark_eV": -6.4, "upper_mark_eV": -2.0}, "In 5s": {"electrons_per_atom": 0.5, "centre_eV": -5.35, "lower_mark_eV": -6.7, "upper_mark_eV": -2.5}, "In 5p": {"electrons_per_atom": 0.7, "centre_eV": -3.97, "lower_mark_eV": -6.2, "upper_mark_eV": -1.6}, "Ru 4d": {"electrons_per_atom": 5.5, "centre_eV": -4.34, "lower_mark_eV": -6.4, "upper_mark_eV": -0.6}, "O 2p": {"electrons_per_atom": 4.8, "centre_eV": -3.09, "lower_mark_eV": -6.0, "upper_mark_eV": -1.0}}, "states_at_the_fermi_level_per_eV_per_atom": 0.18, "mean_states_per_eV_per_atom_in_ranges_from_the_fermi_level": {"−1.5 to 0 eV": 0.55, "−0.3 to 0 eV": 0.36, "0 to 0.3 eV": 0.14, "0 to 1.5 eV": 0.26}, "shares_at_the_fermi_level_percent": {"O 2p": 64, "Ru 4d": 26, "Bi 6s": 6, "Bi 6p": 1, "In 5p": 1, "the rest": 3}, "states_at_the_fermi_level_per_eV_per_atom_of_its_element": {"Bi 6s": 0.092, "Bi 6p": 0.01, "In 5s": 0.007, "In 5p": 0.009, "Ru 4d": 0.41, "O 2p": 0.17}}, "ground_state": {"method": "r²SCAN", "program": "our DFT code", "energy_above_hull_meV_per_atom": 81, "magnetic_order": "ferromagnetic"}, "notes_on_the_results": {"notes": ["Within 1.5 eV of the Fermi level the density of states, per eV and atom and averaged over about 0.1 eV, is highest (0.89) at −1.35 eV. Within 1.5 eV of the Fermi level it is lowest (0.14) at +0.10 eV."]}, "run_times": {"this_property": ["Our DFT code, r²SCAN single point with density of states (18 atoms, 256 k-points, 1,372-point k-mesh for the density of states, spin-polarised): 45 s on 16 vCPUs (AMD EPYC)."]}}